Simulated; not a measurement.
{"formula": "MgCo6Ga6", "space_group": "Immm", "property": "magnetic ground state among collinear orders", "method": {"name": "r²SCAN", "program": "dft", "known_error": "On metals of V to Ni other than oxides and halides in our tests, it told rightly whether a magnet has a net moment or is an antiferromagnet in 82 of 96, made strong magnets' net moments 14% too large on average, and gave moments to 13 of 22 that have no magnetic order. Its competing phases and elements may have used any of our builds. Put on one zero, their energies agreed within 0.13 meV per atom in nine of ten, but about one magnetic run in fifty ended in another state."}, "notes": ["The moments are spins alone, and a site's is that within a sphere whose radius is about 0.4 of its atom's shortest bond.", "A label such as Co1 counts that element's sites, in the structure's order.", "Moments that are too large can reverse the polarisation's sign, as they do in iron.", "r²SCAN puts the magnetic metals Cr, Fe and Co too low in energy beside many of their compounds, so one that has been made can seem unstable, most of all where that element is among its competing phases.", "In our tests r²SCAN made most magnetic metals' net moments too large, a few by over half. A weak moment can be several times too large, and even a large one may not be real."], "caution": "Some of these results are doubtful; see the notes after them.", "values": {"magnetic_order": "ferromagnetic", "kind_of_order_is_decided_in_this_method": true, "net_moment_μB_per_formula_unit": 9.09, "magnetisation_T": 0.61, "site_moments_μB": {"Co1": 1.65, "Co2": 1.63, "Ga1": -0.05, "Ga3": -0.03}, "spin_polarisation_at_fermi_level_percent": -41, "list_of_orders": [{"order": "parallel spins", "energy_meV_per_magnetic_atom": 0}, {"order": "spins opposed in none of the Co1–Co2 pairs at 2.46 Å, none of the Co2–Co2 pairs at 2.46 Å and half of the Co1–Co1 pairs at 4.01 Å", "energy_meV_per_magnetic_atom": 9.7}, {"order": "spins opposed in none of the Co1–Co2 pairs at 2.46 Å, none of the Co2–Co2 pairs at 2.46 Å and all of the Co1–Co1 pairs at 4.01 Å", "energy_meV_per_magnetic_atom": 15.8}, {"order": "spins opposed in all of the Co1–Co2 pairs at 2.46 Å, none of the Co2–Co2 pairs at 2.46 Å and all of the Co1–Co1 pairs at 4.01 Å", "energy_meV_per_magnetic_atom": 118}]}, "structure": {"cell": {"a": 4.925, "b": 8.3, "c": 8.504}, "sites": [["Mg", "2a", 0, 0, 0], ["Co", "4h", 0, 0.2587, 0.5], ["Co", "8k", 0.25, 0.25, 0.25], ["Ga", "4g", 0, 0.3406, 0], ["Ga", "4i", 0, 0, 0.3425], ["Ga", "4j", 0.5, 0, 0.1802]], "relaxed_in": "r²SCAN", "starting_structure": "a calculated one from the Alexandria database"}, "ground_state": {"method": "r²SCAN", "program": "dft", "energy_above_hull_meV_per_atom": 29}, "notes_on_the_results": {"notes": ["By their coarse meshes of k-points, the list's energies can be several meV off.", "The polarisation is averaged over about 0.1 eV, and is negative since it favours the minority spin.", "This is the lowest state found from 13 collinear starts. The list's distances and energies, per Co, are from rougher runs with fewer k-points, on the structure relaxed from parallel spins. With the two compared states relaxed and with the full k-points, the best other state of short period (spins opposed in none of the Co1–Co2 pairs at 2.46 Å, none of Co2–Co2 at 2.46 Å and all of Co1–Co1 at 4.01 Å) lies 11.1 meV per Co higher. An order that turns over less often, as with two layers up and two down, or unevenly, as with one spin in four, lies closer to parallel spins, at +8.3 meV per Co with the full k-points, but isn't counted as the best other state. The list leaves out further states, from +92 up."]}}